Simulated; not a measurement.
{"formula": "Ag2MnSnTe4", "space_group": "I-42m", "property": "magnetic ordering temperature, exchange couplings and magnons", "method": {"name": "r²SCAN+rVV10 fit to collinear orders' energies, with a classical Monte Carlo", "program": "The DFT code and UppASD 6.0.2", "known_error": "On insulators in our tests, it came within a quarter of the measured ordering temperature for 8 of 17, and was mostly too high."}, "notes": ["These values belong to the calculated collinear order, which may well not be the real one, and another order would have others.", "The couplings are from the energies of collinear orders, with the relaxed crystal held. 12 runs were made, in cells of up to 32 atoms. The k-meshes have 24 to 75 points.", "The Curie–Weiss temperature is much rougher than an ordering temperature, and can have the wrong sign where couplings compete.", "A coupling's neighbours are the number of such pairs that an atom of its first site has, on average.", "With the same couplings, quantum spins S would have mean-field and Curie–Weiss temperatures (S + 1)/S times as large as these classical ones.", "For Cr, Mn, Fe and Ni, r²SCAN's couplings are about 1.2 to 2.2 times too strong (judging by Alaei et al., arXiv:2504.15764). Classical spins order too low, which partly hides that in the temperature.", "The values leave out spin–orbit coupling.", "The remaining notes are on the crystal's structure and ground state.", "The ground state's band edges weren't searched for again with spin–orbit coupling, so its gap with that may be too wide. The ground state's two gaps alone don't show whether spin–orbit coupling has inverted the bands.", "Without a U, the gap in r²SCAN+rVV10 of a compound with moments on an open d shell can be several times too narrow.", "With spin–orbit coupling a gap in r²SCAN+rVV10 is usually too narrow, unless the bands are inverted, so it needn't be nearer the real one than the gap without.", "r²SCAN+rVV10 can choose the wrong magnetic order, or give one to a crystal that really has none."], "caution": "Some of these results are doubtful; see the notes after them.", "structure": {"cell": {"a": 6.328, "c": 12.926}, "sites": [["Ag", "4d", 0, 0.5, 0.25], ["Mn", "2a", 0, 0, 0], ["Sn", "2b", 0, 0, 0.5], ["Te", "8i", 0.2464, 0.2464, 0.1252]], "relaxed_in": "r²SCAN+rVV10", "starting_structure": "a calculated one from the Materials Project"}, "values": {"neel_temperature_K": null, "mean_field_temperature_K": null, "curie_weiss_temperature_K": -73, "model_keeps_the_order": null, "magnon_bandwidth_meV": null, "mean_spins_with_what_they_induce_μB": {"Mn": 5.0}, "chief_couplings": [{"pair": "Mn–Mn", "distance_Å": 6.33, "neighbours": 4, "spins": "half opposed", "J_meV": -1.16}, {"pair": "Mn–Mn", "distance_Å": 7.86, "neighbours": 8, "spins": "half opposed", "J_meV": -0.57}, {"pair": "Mn–Mn", "distance_Å": 8.95, "neighbours": 4, "spins": "opposed", "J_meV": -2.43}]}, "ground_state": {"method": "r²SCAN+rVV10", "program": "dft", "energy_above_hull_meV_per_atom": 44, "magnetic_order": "antiferromagnetic"}, "notes_on_the_results": {"notes": ["They are fitted to E = −Σ J e·e over pairs of unit vectors, so a positive J favours parallel spins. There are 3 couplings, out to 8.9 Å, which take in those of longer bonds. The fit misses the energies by 0.83 meV per spin, where those energies span 15 meV per spin. So large a misfit could hide weak couplings that matter, so the results are rough.", "All of one atom's couplings add up to: Mn +9.71 meV. In such a sum each counts as positive where it favours this order. In the model, parallel spins lie 14 meV per spin above this order, with the structure held.", "Cooled in UppASD, the model ends in a spiral or canted state, 0.10 meV per spin below this order. That gain is 2.1% of the cooled state's energy. In that state the Mn–Mn pairs at 7.86 Å that are parallel in this order have a mean cosine of −0.14, and the Mn–Mn pairs at 7.86 Å that are opposed in this order have a mean cosine of −0.09. The gain is under twice what the fit misses its own energies by, so it doesn't show which state is really lower.", "In a classical Monte Carlo (UppASD) the cooled state orders at 19 K, against 38 K in mean field. Since that state isn't the collinear order that was calculated, neither of its temperatures is given as a value. The order's stiffness depends on distant couplings, which stand in for all longer ones, so the Monte Carlo's figure is rough."]}, "run_times": {"this_property": ["r²SCAN+rVV10 single point, 12 runs (spin-polarised): from 20 s (16 atoms, 75 k-points) to 71 s (32 atoms, 24 k-points) on 16 vCPUs (AMD EPYC), summing to 7.2 min.", "UppASD, classical Heisenberg Monte Carlo temperature scan with the model's ground state (2 spins and 16 couplings per cell, supercells of some thousands of spins): 52 s on 16 vCPUs (AMD EPYC).", "Together these used 2.1 vCPU-hours."]}}